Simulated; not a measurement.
{"title": "HCl breaking the last Si–O back bond of (*O)SiCl₃, on α-quartz SiO₂(0001) with 9.7 geminal silanols per nm² (after 1 HCl)", "sort": "cleavage of the last back bond", "process": "chemical etching, by neutral molecules or atoms in a vacuum, with no ions, light or solvent", "equation": "(*O)SiCl₃ + HCl(g) → *OH + SiCl₄(g)", "notation": "A star marks an atom that is bound to the rest of the solid, a dot a dangling bond, and (g) one molecule or atom in the gas.", "surface": "α-quartz SiO₂(0001) with 9.7 geminal silanols per nm². On the reacting Si atom, Cl and Cl took the place of OH and OH. The surface had already been through (*O)₂SiCl₂ + HCl(g) → (*O)SiCl₃ + *OH. Each earlier step gave the lowest such product that a search found, whatever its barrier.", "molecules": ["HCl, hydrogen chloride"], "series": [{"series": "A molecule breaks one of a surface atom's bonds (the proton's relay: none; the surface: α-quartz SiO₂(0001) with 9.7 geminal silanols per nm²; the site: 1; the bond: to *O (a back bond); the atom's end groups: Cl₃; the atom's bonds to the solid: 1; the earlier steps: 1 × HCl)", "what_changes": "the etchant", "here": "HCl"}, {"series": "A molecule breaks one of a surface atom's bonds (the etchant: HCl; the surface: α-quartz SiO₂(0001) with 9.7 geminal silanols per nm²; the site: 1; the bond: to *O (a back bond); the atom's end groups: Cl₃; the atom's bonds to the solid: 1; the earlier steps: 1 × HCl)", "what_changes": "the proton's relay", "here": "none"}, {"series": "A molecule breaks one of a surface atom's bonds (the etchant: HCl; the proton's relay: none; the surface: α-quartz SiO₂(0001) with 9.7 geminal silanols per nm²; the site: 1; the atom's end groups at first: Cl₂; the kind of bond: one to the solid; the earlier steps' gas: HCl)", "what_changes": "the number of earlier steps on that atom", "here": "1, (*O)SiCl₃, bond to *O (a back bond)"}, {"series": "A molecule breaks one of a surface atom's bonds (the etchant: HX; the proton's relay: none; the surface: α-quartz SiO₂(0001) with 9.7 geminal silanols per nm²; the site: 1; the bond: to *O (a back bond); the atom's end groups: X₃; the atom's bonds to the solid: 1; the earlier steps: 1 × HX)", "what_changes": "the halogen X", "here": "Cl"}], "method": {"slab": "The slab was cut from the bulk crystal, with five planes of Si. Its lowest layers are held at the bulk's places, and their cut bonds are capped with OH. Its top was annealed with the learned potential PET-MAD-S 1.6, and r²SCAN+rVV10 then chose among several forms. For this record DFT relaxed all but the 56 held atoms of the slab's 147 (Si₃₅H₂₇O₈₂Cl₃), in a periodic cell of 12.88 by 12.88 Å at 120° (1.44 nm²) that is 25 Å high. The cell's sides and the held atoms' places were set beforehand, with our DFT code, another plane-wave PAW code.", "dft": "Plane-wave PAW DFT in VASP 6.6.1, with a cutoff of 500 eV, the Γ point alone, Gaussian smearing of 0.01 eV and a dipole correction. Each gas is one molecule in a box, at the same cutoff. The PAW datasets are VASP's Cl_h, H_GW, O_GW_new and Si, whose projectors are applied in real space on slabs. Structures were converged on r²SCAN+rVV10's own forces, to 0.03 eV/Å unless a doubt says otherwise, by our optimiser, in which a learned potential only chooses the next point. Each energy is then a single point from a fresh start, with its total moment held at a whole number. Where a closed shell on a slab had orbitals that polarise easily, or a narrow gap, a start with opposed moments was tried too, and a triplet if that won, if the gap was narrow or, in r²SCAN+rVV10, if one atom had filled and empty levels close together. A molecule with a small gap was tried at other total moments. Other methods began from r²SCAN+rVV10's moments, and on a slab kept an open shell's total. The lowest state is given, and that search can miss a lower one. The values in HSE06-D3(BJ), rev-vdW-DF2 and RPBE are such single points on r²SCAN+rVV10's structures, and not those methods' own minima or saddles. RPBE has no dispersion term, so can put a state that dispersion binds, as it does a large adsorbed molecule, far too high. Short launches in RPBE start each run, seed its spins, and print the charges of r²SCAN+rVV10's orbitals, which they then hold still. Their energies and forces, of which VASP can warn, aren't used. HSE06's exact exchange is on VASP's coarser grid (PRECFOCK = Fast), which by an estimate puts about 1% of such cases off by 0.02 to 0.05 eV, or over 10% of a small value.", "search": "Paths were searched with the potential PET-MAD (PET-MAD-S 1.6, learned from r²SCAN without spin), with D3(BJ) added. From 1 choice of reacting atoms it relaxed 161 poses with the bonds half made, tried to climb from 11 of them to saddles, and drove the bonds from 16 other starts, and found 6 paths, repeats included. 2 of the lowest paths were then tried in DFT. The record gives one that runs downhill from the gas if there is one, and otherwise the lowest, preferring those without side reactions. Each saddle has a negative curvature in DFT, and was followed down on both sides. A lower path, or another reaction altogether, may exist. Any barrier between the gas and the path's start wasn't searched for in DFT. Beside those counts, a second search from 29 new starts, with another learned potential, offered DFT no further path. The lowest product was also sought by a second search, from new starts.", "clusters": "A value “on a cluster” is the slab's in HSE06-D3(BJ), plus the named method's less HSE06-D3(BJ)'s on H4Cl4OSi2, which is cut from each structure around the reacting atoms, with H on its 3 cut bonds. A gas is its own cluster. Those runs are PySCF's, all-electron and scalar-relativistic (X2C), with density fitting and no counterpoise correction. The functionals are in x2c-TZVPPall with added diffuse functions, and the VV10 and rVV10 terms are evaluated on densities that were converged without them. CCSD(T) is on restricted Hartree–Fock orbitals in x2c-TZVPPall, with a frozen core, and without the empty natural orbitals that MP2 and HSE06 hardly fill. MP2 adds those orbitals and the step to x2c-QZVPPall with diffuse functions, without extrapolating. Whatever the cluster leaves out, such as most of a molecule's binding by dispersion, stays the hybrid's. As a test of the cut, the change from r²SCAN+rVV10 to HSE06-D3(BJ) in the barrier differs by 0.00 eV between cluster and slab, or 0% of that value. In six steps of deposition, ωB97M-V's values on a cluster lay a mean 0.07 eV (6%) from its values on the whole slab in our DFT code, mostly binding more, and 0.19 eV (25%) for one adsorption.", "zero_point_terms": "They are harmonic, from the vibrations of 8 atoms at and around the reacting bonds, with all the others held. DFT's are from central differences of 0.03 Å, which soften the turning of an X–H, so that a free H₂'s or HF's reads up to about 200i cm⁻¹. "}, "known_errors": ["Where 17 saddles from the same search were set against experiments, mostly for small molecules on silicon and metals, r²SCAN+rVV10's energy from the gas was off by 0.38 eV on average (70% of their mean size), and too low in 16. Against seven measured activation energies of eliminations from silanes, halodisilanes and germanes in the gas, r²SCAN+rVV10 with zero-point terms was off by 0.18 eV on average (8%), and missed our mark on the changes between like reactions (0.28 eV off, or about 100% of their mean size). On those molecules ωB97M-V (7%) and CCSD(T) (5%) met our marks. The highest step of one atom's removal didn't predict the measured activation energies of eight whole etches of Si and SiO₂, and missed our mark. Three of those, all by halogens or their atoms, had a stage for which no path to a stable product was found, and the other five were off by 0.8 eV on average (about 80%). These checks, and any counts of repeated searches, are from calculations in our DFT code, another code. The quickest 26 of 28 steps that were searched afresh in both codes had the same sort of outcome, though in one a search found only a part of the path. Their r²SCAN+rVV10 barriers and other energies differed by a mean 0.018 eV (under 2%), and by at most 0.05 eV but for two reaction energies (0.13 and 0.28 eV), whose searches probably found different products. The other 2 weren't compared.", "In a random 44 steps with a whole barrier, a harder search from another seed moved that by a mean 0.04 eV (3%), and lowered no highest saddle by over 0.05 eV, but in two it found only a barrier 0.3 or 0.5 eV (5 or 48%) higher. Of eight with a partial or stray path, it lowered one by 1.05 eV (75% of those barriers' mean). Of 11 with no barrier, it gave a saddle in one. ", "Energies are electronic ones, extrapolated to no smearing, with no zero-point, thermal or entropy terms and no spin–orbit coupling. They hold for this slab and coverage, and the slab's size wasn't varied for this case.", "A surface that earlier steps prepared may not be in its lowest form. "], "doubts": ["Some of these results are doubtful; see the notes after them."], "reacting_bonds": {"mechanism_searched": "The reacting Si atom gains Cl, and the O atom from which it parts gains H.", "site_and_mechanism": "directly", "bonds_to_form": ["Si85–Cl148", "O78–H149"], "bonds_to_break": ["Cl148–H149", "Si85–O78"]}, "outcome": "One saddle was found on the path.", "values": [{"quantity": "barrier", "definition": "The energy of the saddle less that of the adsorbed complex. The path itself starts 1.45 eV above the latter, and no barrier between those two was calculated.", "eV": {"r²SCAN+rVV10": 2.23, "CCSD(T) on a cluster": 2.51, "HSE06-D3(BJ)": 2.27, "rev-vdW-DF2": 2.08, "RPBE": 2.53, "ωB97M-V on a cluster": 2.39}, "agreement": "The slab's 3 methods with dispersion span 0.19 eV, or 9% of r²SCAN+rVV10's value.", "zero_point_term_to_add_eV": {"r²SCAN+rVV10": -0.07}}, {"quantity": "saddle's energy from the gas", "definition": "The energy of the saddle less that of the reactants apart. It's negative where the saddle lies below the gas's level.", "eV": {"r²SCAN+rVV10": 1.85, "CCSD(T) on a cluster": 2.17, "HSE06-D3(BJ)": 1.92, "rev-vdW-DF2": 1.75, "RPBE": 2.54, "ωB97M-V on a cluster": 2.05}, "agreement": "The slab's 3 methods with dispersion agree on the sign, and span 0.17 eV, or 9% of r²SCAN+rVV10's value. RPBE, without dispersion, has the same sign as r²SCAN+rVV10.", "zero_point_term_to_add_eV": {"r²SCAN+rVV10": -0.01}}, {"quantity": "reverse barrier", "definition": "The energy of the saddle less that of the path's end.", "eV": {"r²SCAN+rVV10": 2.3, "CCSD(T) on a cluster": 2.56, "HSE06-D3(BJ)": 2.43, "rev-vdW-DF2": 2.31, "RPBE": 3.5, "ωB97M-V on a cluster": 2.5}, "agreement": "The slab's 3 methods with dispersion span 0.13 eV, or 6% of r²SCAN+rVV10's value.", "zero_point_term_to_add_eV": {"r²SCAN+rVV10": -0.14}}, {"quantity": "adsorption energy", "definition": "The energy of the adsorbed complex less that of the reactants apart. It's negative where the gas binds, before it reacts. Only places near the reacting sites were searched.", "eV": {"r²SCAN+rVV10": -0.38, "CCSD(T) on a cluster": -0.34, "HSE06-D3(BJ)": -0.35, "rev-vdW-DF2": -0.33, "RPBE": 0.02, "ωB97M-V on a cluster": -0.34}, "agreement": "The slab's 3 methods with dispersion agree on the sign, and span 0.05 eV, or 13% of r²SCAN+rVV10's value.", "zero_point_term_to_add_eV": {"r²SCAN+rVV10": 0.06}}, {"quantity": "reaction energy", "definition": "The energy of the products apart less that of the reactants apart. It's negative where the step releases energy. The surface after was relaxed from this path's end, and may not be in its lowest form.", "eV": {"r²SCAN+rVV10": 0.09, "CCSD(T) on a cluster": 0.16, "HSE06-D3(BJ)": 0.06, "rev-vdW-DF2": -0.08, "RPBE": -1.29, "ωB97M-V on a cluster": 0.11}, "agreement": "The slab's 3 methods with dispersion disagree on the sign, and span 0.17 eV. RPBE, without dispersion, has the opposite sign to r²SCAN+rVV10.", "zero_point_term_to_add_eV": {"r²SCAN+rVV10": 0.11}}, {"quantity": "reaction energy before anything leaves", "definition": "The energy of the path's end less that of the reactants apart.", "eV": {"r²SCAN+rVV10": -0.45, "CCSD(T) on a cluster": -0.39, "HSE06-D3(BJ)": -0.51, "rev-vdW-DF2": -0.56, "RPBE": -0.96, "ωB97M-V on a cluster": -0.45}, "agreement": "The slab's 3 methods with dispersion agree on the sign, and span 0.11 eV, or 24% of r²SCAN+rVV10's value. RPBE, without dispersion, has the same sign as r²SCAN+rVV10.", "zero_point_term_to_add_eV": {"r²SCAN+rVV10": 0.13}}, {"quantity": "desorption energy of what leaves", "definition": "The energy of the products apart less that of the path's end. It includes the surface's relaxation afterwards, and no barrier to it was searched for.", "eV": {"r²SCAN+rVV10": 0.54, "CCSD(T) on a cluster": 0.55, "HSE06-D3(BJ)": 0.57, "rev-vdW-DF2": 0.49, "RPBE": -0.33, "ωB97M-V on a cluster": 0.56}, "agreement": "The slab's 3 methods with dispersion agree on the sign, and span 0.08 eV, or 15% of r²SCAN+rVV10's value. RPBE, without dispersion, has the opposite sign to r²SCAN+rVV10.", "zero_point_term_to_add_eV": {"r²SCAN+rVV10": -0.02}}], "rate_constants": {"about": "log₁₀ of rates in s⁻¹ over one saddle at one site, by harmonic transition-state theory. Each takes its method's energies, and r²SCAN+rVV10's quantum vibrations of the atoms that the zero-point terms cover, with those under 50 cm⁻¹ raised to that. The spread is that of the methods with dispersion. It isn't the whole error, since tunnelling, other paths, anharmonic motion and the other atoms' entropy are left out. None is given where a barrier is too low for the theory, or from a molecule that the method binds by under 3kT. They haven't been checked against measurements, and aren't rates of growth or etching.", "tables": [{"of": "From the gas over the saddle. It's for a free site and an ideal gas at 1 Torr, and holds while adsorbed molecules mostly desorb again. None is given where they would mostly fill the site.", "rates": [{"celsius": 25, "log10_per_second": {"r²SCAN+rVV10": -29.0, "CCSD(T) on a cluster": -34.4, "HSE06-D3(BJ)": -30.2, "rev-vdW-DF2": -27.2, "RPBE": -40.7, "ωB97M-V on a cluster": -32.4}, "spread_in_decades": 7.2}, {"celsius": 250, "log10_per_second": {"r²SCAN+rVV10": -15.7, "CCSD(T) on a cluster": -18.8, "HSE06-D3(BJ)": -16.4, "rev-vdW-DF2": -14.7, "RPBE": -22.4, "ωB97M-V on a cluster": -17.7}, "spread_in_decades": 4.1}, {"celsius": 600, "log10_per_second": {"r²SCAN+rVV10": -8.5, "CCSD(T) on a cluster": -10.4, "HSE06-D3(BJ)": -8.9, "rev-vdW-DF2": -7.9, "RPBE": -12.5, "ωB97M-V on a cluster": -9.7}, "spread_in_decades": 2.5}]}, {"of": "From the adsorbed complex over the saddle. The molecule can desorb instead, so this doesn't rank gases by how readily they react.", "rates": [{"celsius": 25, "log10_per_second": {"r²SCAN+rVV10": -25.2, "CCSD(T) on a cluster": -29.9, "HSE06-D3(BJ)": -25.8, "rev-vdW-DF2": -22.5, "RPBE": null, "ωB97M-V on a cluster": -27.9}, "spread_in_decades": 7.4}, {"celsius": 250, "log10_per_second": {"r²SCAN+rVV10": -9.5, "CCSD(T) on a cluster": -12.1, "HSE06-D3(BJ)": -9.8, "rev-vdW-DF2": -7.9, "RPBE": null, "ωB97M-V on a cluster": -11.0}, "spread_in_decades": 4.2}, {"celsius": 600, "log10_per_second": {"r²SCAN+rVV10": -1.1, "CCSD(T) on a cluster": -2.7, "HSE06-D3(BJ)": -1.3, "rev-vdW-DF2": -0.2, "RPBE": null, "ωB97M-V on a cluster": -2.0}, "spread_in_decades": 2.5}]}, {"of": "Backwards from the path's end over the saddle. The molecule can desorb instead, so this doesn't rank gases by how readily they react.", "rates": [{"celsius": 25, "log10_per_second": {"r²SCAN+rVV10": -25.3, "CCSD(T) on a cluster": -29.7, "HSE06-D3(BJ)": -27.6, "rev-vdW-DF2": -25.5, "RPBE": null, "ωB97M-V on a cluster": -28.7}, "spread_in_decades": 4.4}, {"celsius": 250, "log10_per_second": {"r²SCAN+rVV10": -9.6, "CCSD(T) on a cluster": -12.1, "HSE06-D3(BJ)": -10.9, "rev-vdW-DF2": -9.7, "RPBE": null, "ωB97M-V on a cluster": -11.6}, "spread_in_decades": 2.5}, {"celsius": 600, "log10_per_second": {"r²SCAN+rVV10": -1.2, "CCSD(T) on a cluster": -2.7, "HSE06-D3(BJ)": -2.0, "rev-vdW-DF2": -1.3, "RPBE": null, "ωB97M-V on a cluster": -2.4}, "spread_in_decades": 1.5}]}]}, "notes": ["A separate search over sites and conformers found no product of this equation alone that lies more than 0.05 eV below this path's."], "states": {"about": "All of these are r²SCAN+rVV10's, unless a key names another method. An atom's number is its place in the cell, and a bonded neighbour is any atom within about 1.3 times the sum of the covalent radii, which at a saddle can be a mere contact. Energies count from the surface before the step, with any arriving gas far away. An imaginary wavenumber is from DFT's curvature along a direction that the optimiser's model gave, so its size is roughly a lower limit. Stiff vibrations are the harmonic ones above 1300 cm⁻¹, of the atoms around the reacting bonds alone. A slab's gap and edges are those of the whole thin slab at its k-points, surface states and underside included, so they aren't the material's own. Where a molecule has no bound empty level, its LUMO is a state of its box. The dipole is the whole cell's, and is positive where its positive end is on top. Bader's charges are from VASP's smooth valence density, in basins that critic2 found, and in tests lay up to 0.23 e from those of our DFT code (about 6% of Si's, and 10% of H's). ", "in_order": [{"state": "the surface before the step", "is": "a minimum", "lengths_Å": {"Si85–O78": 1.59}, "bonded_neighbours_Å": {"O78": "Si85 1.59, Si66 1.63", "Si85": "O78 1.59, Cl145 2.01, Cl144 2.04, Cl146 2.04"}, "bader_charges_e": {"O78": -1.62, "Si85": 3.01}, "gap_eV": {"r²SCAN+rVV10": 6.32, "HSE06-D3(BJ)": 7.47}, "band_edges_from_the_vacuum_eV": {"r²SCAN+rVV10": {"highest_filled": -8.04, "lowest_empty": -1.72}, "HSE06-D3(BJ)": {"highest_filled": -8.95, "lowest_empty": -1.47}}, "dipole_e_Å": 0.1, "angles_deg": {"Si85–O78–Si66": 166}}, {"state": "the arriving gas", "is": "a molecule of HCl", "lengths_Å": {"Cl148–H149": 1.28}, "stiff_vibrations_per_cm": [2979], "bonded_neighbours_Å": {"Cl148": "H149 1.28", "H149": "Cl148 1.28"}, "bader_charges_e": {"Cl148": -0.3, "H149": 0.3}, "homo_lumo_gap_eV": {"r²SCAN+rVV10": 7.79, "HSE06-D3(BJ)": 8.3}}, {"state": "the adsorbed complex", "is": "a minimum off the path, the lowest that was found with the gas whole, which may lie at another site", "energy_eV": -0.38, "lengths_Å": {"Cl148–H149": 1.3, "H149–O125": 1.88, "H149–Si91": 2.81}, "stiff_vibrations_per_cm": [2637], "bonded_neighbours_Å": {"Si91": "O84 1.62, O137 1.62, O76 1.62, O125 1.63", "O125": "H131 0.98, Si91 1.63", "Cl148": "H149 1.30", "H149": "Cl148 1.30"}, "bader_charges_e": {"Si91": 3.23, "O125": -1.5, "Cl148": -0.4, "H149": 0.38, "sum over the atoms from the gas": -0.02}, "gap_eV": {"r²SCAN+rVV10": 6.35, "HSE06-D3(BJ)": 7.32}, "dipole_e_Å": -0.01}, {"state": "the path's start", "is": "a minimum", "energy_eV": 1.07, "lengths_Å": {"Si85–Cl148": 3.39, "O78–H149": 2.59, "Cl148–H149": 1.31, "Si85–O78": 1.62}}, {"state": "the saddle", "is": "a saddle", "energy_eV": 1.85, "lengths_Å": {"Si85–Cl148": 2.38, "O78–H149": 1.32, "Cl148–H149": 1.46, "Si85–O78": 1.75}, "angles_deg": {"H149–Cl148–Si85": 62, "O78–Si85–Cl148": 75, "Cl148–H149–O78": 135, "Si85–O78–H149": 87}, "imaginary_wavenumber_per_cm": 766, "stiff_vibrations_per_cm": [1601], "bonded_neighbours_Å": {"O78": "Si66 1.69, Si85 1.75", "Si85": "O78 1.75, Cl146 2.05, Cl144 2.07, Cl145 2.11, Cl148 2.38", "Cl148": "H149 1.46, Si85 2.38", "H149": "Cl148 1.46"}, "bader_charges_e": {"O78": -1.54, "Si85": 2.93, "Cl148": -0.54, "H149": 0.52}, "gap_eV": {"r²SCAN+rVV10": 5.11, "HSE06-D3(BJ)": 6.07}, "dipole_e_Å": -0.05}, {"state": "the path's end", "is": "a minimum", "energy_eV": -0.45, "lengths_Å": {"Si85–Cl148": 2.01, "O78–H149": 0.98, "Cl148–H149": 3.25, "Si85–O78": 3.94}, "stiff_vibrations_per_cm": [3424], "bonded_neighbours_Å": {"O78": "H149 0.98, Si66 1.63", "Si85": "Cl148 2.01, Cl145 2.02, Cl144 2.02, Cl146 2.04", "Cl148": "Si85 2.01", "H149": "O78 0.98"}, "bader_charges_e": {"O78": -1.5, "Si85": 2.9, "Cl148": -0.71, "H149": 0.69}, "gap_eV": {"r²SCAN+rVV10": 6.28, "HSE06-D3(BJ)": 7.45}, "dipole_e_Å": 0.07}, {"state": "the surface after the step", "is": "a minimum", "lengths_Å": {"O78–H149": 0.98}, "stiff_vibrations_per_cm": [3427], "bonded_neighbours_Å": {"O78": "H149 0.98, Si66 1.63", "H149": "O78 0.98"}, "bader_charges_e": {"O78": -1.5, "H149": 0.69}, "gap_eV": {"r²SCAN+rVV10": 6.24, "HSE06-D3(BJ)": 7.42}, "band_edges_from_the_vacuum_eV": {"r²SCAN+rVV10": {"highest_filled": -8.12, "lowest_empty": -1.89}, "HSE06-D3(BJ)": {"highest_filled": -9.06, "lowest_empty": -1.64}}, "dipole_e_Å": -0.02}, {"state": "the leaving gas", "is": "a molecule of SiCl₄", "lengths_Å": {"Si85–Cl148": 2.02}, "bonded_neighbours_Å": {"Si85": "Cl144 2.02, Cl148 2.02, Cl145 2.02, Cl146 2.02", "Cl148": "Si85 2.02"}, "bader_charges_e": {"Si85": 2.9, "Cl148": -0.73}, "homo_lumo_gap_eV": {"r²SCAN+rVV10": 7.12, "HSE06-D3(BJ)": 7.91}}]}, "structures": {"about": "Positions in Å of the reacting groups and the atoms that hold them, with the vacuum along +z. The minima and saddles are r²SCAN+rVV10's. The slab is periodic in its plane, so two bonded atoms may be printed a cell apart.", "the path's start": "Si66 4.19 1.14 12.70; O78 3.73 0.66 14.22; Si85 3.23 0.88 15.75; Cl144 3.32 2.73 16.71; Cl145 4.54 -0.07 17.00; Cl146 1.40 0.10 16.16; Cl148 3.22 -2.40 14.95; H149 2.62 -1.68 14.04", "the saddle": "Si66 4.15 0.92 12.67; O78 3.74 -0.06 13.99; Si85 3.37 -0.38 15.67; Cl144 4.27 1.28 16.51; Cl145 4.10 -1.64 17.19; Cl146 1.38 -0.05 16.04; Cl148 2.92 -2.43 14.56; H149 3.30 -1.28 13.74", "the path's end": "Si66 4.17 0.89 12.51; O78 3.84 -0.16 13.71; Si85 2.65 -0.45 17.45; Cl144 4.18 0.84 17.21; Cl145 2.39 -0.83 19.41; Cl146 0.94 0.39 16.72; Cl148 2.98 -2.17 16.45; H149 2.98 -0.61 13.60"}, "notes_on_the_results": {"doubts": ["The path's start lies 1.45 eV above the adsorbed complex. No path up to it was converged, so a higher saddle may lie there."]}, "run_times": ["search for the lowest product with the learned potential PET-MAD and D3(BJ), 2 runs (147 to 149 atoms): 540 to 666 s each on 16 vCPUs (AMD EPYC, Intel Xeon).", "relaxations with the learned potential PET-MAD and D3(BJ) (147 atoms): 567 s on 8 vCPUs (AMD EPYC).", "search for the step's paths with the learned potential PET-MAD and D3(BJ) (149 atoms): 6,850 s on 16 vCPUs (AMD EPYC).", "starts for a second search with the learned potential PET-MAD and D3(BJ) (149 atoms): 556 s on 8 vCPUs (AMD EPYC).", "searches for saddles and their ends with a learned potential, and not DFT (149 atoms): 66 s on one shared H100.", "first guesses at the step's saddles with the learned potential PET-MAD and D3(BJ) (149 atoms): 689 s on 16 vCPUs (AMD EPYC).", "relaxations with a learned potential, and not DFT (144 atoms): 26 s on one shared H100.", "checks of the proposed structures with the learned potential PET-MAD and D3(BJ) (149 atoms): 49 s on 8 vCPUs (AMD EPYC).", "single points of a molecule or a capped cluster in HSE06-D3(BJ), ωB97M-V, r²SCAN+rVV10, in a triple-zeta basis, in PySCF, 7 runs (2 to 11 atoms): 6 to 80 s each on 8 vCPUs (AMD EPYC, Intel Xeon).", "CCSD(T) of a molecule or a capped cluster in a triple-zeta basis, with MP2 in a quadruple-zeta one, in PySCF, 4 runs (2 to 9 atoms): 8 to 109 s each on 8 vCPUs (AMD EPYC, Intel Xeon).", "CCSD(T) of a molecule or a capped cluster in a triple-zeta basis, with MP2 in a quadruple-zeta one, in PySCF, 3 runs (11 atoms): 206 to 273 s each on 16 vCPUs (AMD EPYC)."]}